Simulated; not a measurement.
{"formula": "Ba4BiInO8", "space_group": "Cmmm", "property": "electric field gradients and quadrupole couplings", "method": {"name": "r²SCAN", "program": "dft", "known_error": "In our tests on 74 crystals, 83 quadrupole couplings of various elements lay typically 10% from the measured ones, and within 25% four times in five, though small ones can be far off."}, "notes": ["The gradients are for atoms at rest. Vzz is the tensor's principal value of largest size. A coupling is the size of eQVzz/h, for the isotope's tabulated quadrupole moment Q (Stone, IAEA, INDC(NDS)-0833, 2021, and for Bi arXiv:2503.19488). A site's number counts its element's sites in the structure's order. The gradients are calculated with harder PAW data than usual, which can change the gradients at elements other than Bi by about a tenth.", "Spin–orbit coupling is left out, which can move the gradients at and beside Bi and In. In our tests it moved some heavy elements' by next to nothing, and Bi's in Bi₂Se₃ by over half.", "The remaining notes are on the crystal's structure and ground state.", "The gap of an oxide of Zn, Cd, In or tetravalent Sn in r²SCAN is often half the real one."], "values": {"sites": {"Ba1": {"Vzz_1e21_V_per_m2": -5.59, "asymmetry": 0.6, "isotope": "137Ba", "quadrupole_coupling_size_MHz": 31.9, "highest_NQR_line_MHz": 16.9}, "Ba2": {"Vzz_1e21_V_per_m2": -8.65, "asymmetry": 0.41, "isotope": "137Ba", "quadrupole_coupling_size_MHz": 49.4, "highest_NQR_line_MHz": 25.4}, "Bi": {"Vzz_1e21_V_per_m2": -4.96, "asymmetry": 0.27, "Vzz_axis": "along b (towards a neighbouring O)", "isotope": "209Bi", "quadrupole_coupling_size_MHz": 50.6, "highest_NQR_line_MHz": 8.38}, "In": {"Vzz_1e21_V_per_m2": -13.5, "asymmetry": 0.03, "isotope": "115In", "quadrupole_coupling_size_MHz": 253, "highest_NQR_line_MHz": 42.1}, "O1": {"Vzz_1e21_V_per_m2": 8.5, "asymmetry": 0.03, "isotope": "17O", "quadrupole_coupling_size_MHz": 5.26, "highest_NQR_line_MHz": 1.58}, "O2": {"Vzz_1e21_V_per_m2": 3.91, "asymmetry": 0.08, "isotope": "17O", "quadrupole_coupling_size_MHz": 2.42, "highest_NQR_line_MHz": 0.726}, "O3": {"Vzz_1e21_V_per_m2": 10.5, "asymmetry": 0.09, "isotope": "17O", "quadrupole_coupling_size_MHz": 6.52, "highest_NQR_line_MHz": 1.95}}}, "structure": {"cell": {"a": 6.022, "b": 13.324, "c": 6.026}, "sites": [["Ba", "4i", 0, 0.3556, 0], ["Ba", "4j", 0, 0.1472, 0.5], ["Bi", "2a", 0, 0, 0], ["In", "2c", 0.5, 0, 0.5], ["O", "4i", 0, 0.1596, 0], ["O", "4j", 0, 0.3395, 0.5], ["O", "8o", 0.2465, 0, 0.2436]], "relaxed_in": "r²SCAN", "starting_structure": "a calculated one, made by putting other elements into a structure from the Materials Project or the Crystallography Open Database and relaxing it with the learned potential PET-OMat"}, "ground_state": {"method": "r²SCAN", "program": "dft", "energy_above_hull_meV_per_atom": 0, "magnetic_order": "none"}, "notes_on_the_results": {"notes": ["By Löwdin's projections, Bi's p orbital along the axis of Vzz holds 0.59 electrons, and the two across it 0.57 each on average. These counts move charge from anions to cations, so they compare only between sites with like neighbours, and to about 0.03 electron. In our tests an imbalance of under 0.2 electron followed the gradient poorly."]}, "run_times": {"this_property": ["r²SCAN single point with electric field gradients (14 atoms, 144 k-points, 800 eV cutoff): 37 s on 4 vCPUs (AMD EPYC).", "r²SCAN single point (14 atoms, 144 k-points): 19 s on 4 vCPUs (AMD EPYC).", "Together these used 3.7 vCPU-minutes."]}}